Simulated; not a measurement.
{"formula": "Zr2Pt2GaSb", "space_group": "I-42d", "property": "point defect", "of": {"defect": "Sn on Sb's site"}, "method": {"name": "r²SCAN supercell at one k-point, searched from several starting structures in PBEsol, corrected for its size, and set against HSE06's band edges", "program": "VASP 6.6.1, with our DFT code for the band edges and the permittivity, and pydefect 0.10.1 for the correction", "known_error": "Twenty-four acceptors' levels were 0.26 eV from measured ones on average, and mostly too deep; formation energies were 0.5 eV off for Schottky and Frenkel pairs, nearly all in halides, and a like calculation of neutral oxygen vacancies was 0.8 eV off."}, "notes": ["Charges from +1 to −1 were calculated, in a supercell of 60 atoms whose images lie 11.8 Å apart. There, at one mean-value k-point, away from Γ, VASP relaxed eight defect structures with PBEsol, and then, with r²SCAN, the best at each charge that the defect held. A relaxation stops, often at its first step in the second functional, once it is predicted to gain under 4 meV more in the first or 8 meV in the second, and that gain is counted. One that runs out of steps may have up to 50 meV left. The size correction (after Kumagai and Oba) uses a static permittivity of 20.", "This method can miss carriers that trap themselves on low-spin Co in its oxides, so it may miss one on Pt here, and a shallow level may in truth be deep.", "Only the nearest neighbours are listed, so longer bonds may be left out.", "The remaining notes are on the crystal's structure and ground state.", "In an intermetallic compound, boride, carbide or silicide of a transition metal, the gap in r²SCAN can be too wide as well as too narrow.", "With spin–orbit coupling a gap in r²SCAN is usually too narrow, so it needn't be nearer the real one than the gap without."], "values": {"host_band_gap_eV": 1.4, "stable_charges": [0, -1], "transition_levels": [{"charges": "0/-1", "above_valence_band_eV": 0.04, "below_conduction_band_eV": 1.36, "kind": "shallow acceptor"}], "formation_energy_with_fermi_level_at_valence_band_top_eV": {"0": 0.69, "-1": 0.73}, "formation_energy_with_fermi_level_in_mid_gap_eV": 0.03, "growth_for_these_energies": {"favours_the_defect": "most", "chemical_potentials_from_elements_at_0_K_eV": {"Sn": -1.05, "Sb": -1.19}, "in_equilibrium_with": ["solid ZrPtGa from the Materials Project", "solid ZrPtSn from the Materials Project"]}}, "structure": {"cell": {"a": 6.292, "c": 12.567}, "sites": [["Zr", "8c", 0, 0, 0.2446], ["Pt", "8d", 0.2443, 0.25, 0.125], ["Ga", "4a", 0, 0, 0], ["Sb", "4b", 0, 0, 0.5]], "relaxed_in": "r²SCAN", "starting_structure": "a calculated one from the Open Quantum Materials Database"}, "ground_state": {"method": "r²SCAN", "program": "our DFT code", "energy_above_hull_meV_per_atom": 0, "magnetic_order": "none"}, "notes_on_the_results": {"notes": ["Aligned by the mean electrostatic potential, HSE06's valence-band top lies 0.19 eV below r²SCAN's, and its conduction-band bottom level with r²SCAN's, whose gap is 1.22 eV with the supercell's settings. These values leave out spin–orbit coupling, which narrows the ground state's gap by 0.13 eV. Unless it is said below, a deep level stays put while those edges move, so its depth changes by that edge's shift.", "The level (0/−1) is shallow: no deeper state of its hole was found by a search that began in PBEsol, and a hydrogen-like model with a calculated band mass of 1.2 free-electron masses binds it by roughly 0.04 eV.", "At a charge of −1, it has 4 Pt at 2.75 Å and 6 Zr at 3.13 to 3.19 Å, where Sb had 4 Pt at 2.74 Å and 6 Zr at 3.15 to 3.21 Å.", "With the Fermi level less than 0.67 eV below the conduction-band bottom its energy is below zero, so it would form until it had pushed the Fermi level back."]}, "run_times": {"this_property": ["Our DFT code, r²SCAN single point (12 atoms, 36 k-points): 10 s on 4 vCPUs (AMD EPYC).", "Our DFT code, HSE06 single point with band energies (12 atoms, 75 k-points, bands at 2 k-points): 2.3 min on 16 vCPUs (AMD EPYC).", "Our DFT code, r²SCAN single point with band energies (12 atoms, 75 k-points, bands at 4 k-points): 13 s on 4 vCPUs (AMD EPYC).", "Our DFT code, r²SCAN DFPT Γ-point phonons, permittivity and Born charges with their ground state (12 atoms, 5×5×5 k-mesh, further k-points of its own for the field's response): 69 s on 16 vCPUs (AMD EPYC).", "pydefect, finite-size charge corrections, 7 runs: 2 to 3 s each on 4 vCPUs (AMD EPYC), summing to 17 s.", "Its runs, timed or not, include those on the perfect crystal, and any on an element, but not those behind its hull of competing phases."]}}